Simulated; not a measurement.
{"formula": "KEuGeS4", "space_group": "P2_1", "property": "the optical frequencies, with the atoms that move in each", "method": {"name": "lattice dynamics at Γ, starting from the crystal as relaxed in AM05", "program": "VASP 6.6.1", "run_in": "AM05", "as_run": ["VASP calculated the vibrations at Γ from displacements in AM05, for the relaxed crystal, in its magnetic order."], "in_general": "The harmonic frequencies at the zone centre of the primitive cell are calculated in the ground state's own method and magnetic order, for a metal or an insulator. They leave out the longitudinal shift, anharmonicity and the rest of the zone, so they can't show that a crystal is stable. Against 15 or more crystals' measurements, r²SCAN's and HSE06's highest frequency was typically 2 or 3% off, more if soft. Our DFT code gives the force constants, or VASP the forces on displaced atoms, from which our own scripts take them. The scripts impose the crystal's symmetry and the acoustic sum rule, and find the modes.", "caveats": ["The ground state's runs didn't search the filling of the open d or f shell, so a state of lower energy, perhaps with a gap, may have been missed."]}, "notes": ["VASP calculated the vibrations at Γ from displacements in AM05, for the relaxed crystal, in its magnetic order."], "values": {"lowest_optical_vibration_at_Γ_in_cm⁻¹": 55, "highest_vibration_at_Γ_without_the_longitudinal_shift_in_cm⁻¹": 399}, "structure": {"cell": {"a": 6.637, "b": 6.612, "c": 8.801, "beta": 107.2}, "sites": [["K", "2a", 0.232, 0, 0.4346], ["Eu", "2a", 0.2707, 0.9719, 0.9455], ["Ge", "2a", 0.2725, 0.5147, 0.1756], ["S", "2a", 0.0703, 0.576, 0.9306], ["S", "2a", 0.0746, 0.5178, 0.3348], ["S", "2a", 0.4788, 0.2515, 0.7766], ["S", "2a", 0.474, 0.2406, 0.2041]], "relaxed_in": "AM05", "starting_structure": "a measured one from the Crystallography Open Database"}, "notes_on_the_results": {"notes": ["Optical vibrations at Γ in cm⁻¹, each with the element that has the largest share of its kinetic energy: 55 (86% K), 56 (88% K), 60 (38% Eu), 65 (44% K), 68 (39% Eu), 71 (48% Eu), 72 (51% Eu), 81 (49% S), 91 (55% K), 91 (35% Eu), 99 (78% K), 100 (44% K), 107 (70% S), 109 (38% Ge), 109 (74% S), 118 (40% S), 122 (45% Eu), 129 (97% S), 132 (60% S), 151 (93% S), 161 (97% S), 173 (83% S), 177 (90% S), 182 (88% S), 190 (91% S), 208 (92% S), 209 (83% S), 211 (85% S), 213 (82% S), 222 (92% S), 225 (94% S), 354 (91% S), 356 (86% S), 361 (77% S), 362 (81% S), 378 (67% S), 380 (68% S), 396 (67% S), 399 (67% S).", "Each element's frequency in cm⁻¹, if one of its atoms moved in every primitive cell, all in step, with the other atoms held, as a root mean square over sites and directions: K 77, Eu 99, Ge 237 and S 234. The root mean square of all the frequencies at Γ, with the three acoustic ones as zero, is 204 cm⁻¹."]}, "run_times": {"this_calculation": ["VASP, AM05 forces in one displaced cell for Γ phonons, 42 runs (14 atoms, 240 k-points, spin-polarised): 35 min to 1.7 h each on 16 vCPUs, summing to 43 h."]}}